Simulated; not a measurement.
{"formula": "K2CdPb", "space_group": "Cmcm", "property": "band gap", "method": {"name": "HSE06, without phonons or spin–orbit coupling, but for the values that name the coupling", "program": "dft", "known_error": "In our tests on 27 semiconductors to which it gave under 1 eV, HSE06 missed the measured gap by 0.2 eV on average."}, "notes": ["The change that spin–orbit coupling makes to the gap is from HSE06 made self-consistent with it.", "In our tests on 16 gaps under 4 eV, HSE06 with the coupling was 0.2 eV narrower than measured on average, and it can be 1 eV narrower in an ionic crystal.", "Coordinates of k are in the reciprocal axes of the conventional cell.", "The remaining notes are on the crystal's structure and ground state.", "A measured crystal that otherwise matches it is reported with a distortion to a lower symmetry, which the calculated one lacks.", "The ground state's two gaps alone don't show whether spin–orbit coupling has inverted the bands."], "caution": "Some of these results are doubtful; see the notes after them.", "values": {"band_gap_eV": 0.21, "gap_type": "indirect", "valence_top_at": "zone-boundary point k = (1, 0, 0)", "conduction_bottom_at": "Γ", "least_direct_gap_eV": 0.43, "least_direct_gap_at": "zone-boundary point k = (1, 0, 0)", "band_gap_with_spin_orbit_eV": 0.36, "least_direct_gap_with_spin_orbit_eV": 0.59}, "structure": {"cell": {"a": 11.027, "b": 8.646, "c": 6.504}, "sites": [["K", "8g", 0.1736, 0.354, 0.25], ["Cd", "4a", 0, 0, 0], ["Pb", "4c", 0, 0.7285, 0.25]], "relaxed_in": "r²SCAN", "starting_structure": "a calculated one from the Alexandria database"}, "ground_state": {"method": "r²SCAN", "program": "dft", "energy_above_hull_meV_per_atom": 0, "band_gap_eV": 0.12, "band_gap_with_spin_orbit_eV": 0.24, "magnetic_order": "none"}, "notes_on_the_results": {"notes": ["In so narrow a gap the coupling may have inverted the bands, which this calculation doesn't check."]}, "run_times": {"this_property": ["HSE06 single point with band energies, 6 runs (8 atoms): from 17 s to 46 s (both of those: 3×3×3 k-mesh, bands at 5 k-points) on 16 vCPUs (Intel Xeon), summing to 2.6 min.", "HSE06+SOC single point with band energies, 3 runs (8 atoms, 36 k-points): from 84 s (bands at 3 k-points) to 2.3 min (bands at 4 k-points) on 32 vCPUs (Intel Xeon), summing to 5.8 min.", "Together these used 3.8 vCPU-hours."]}}